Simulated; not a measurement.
{"formula": "KTl2PuF6", "space_group": "P-1", "property": "orbital make-up of the electronic states", "method": {"name": "r²SCAN+U (U = 1 eV on Pu), with Löwdin's projections of the states", "program": "dft", "known_error": "We haven't tested it with a U on an f shell, and without a U another choice of orbitals often changes a share by 10 to 60% of itself, and typically moves a centre by 0.1 eV, or by 0.3 for an early metal's d and 0.7 for a metal's p."}, "notes": ["The DFT code projects the states on free atoms' orbitals, made orthogonal by Löwdin's method, and our own script averages over energy, so counts and shares are approximate.", "A shell's centre is the mean energy of the middle 80% of its filled states, over all its element's atoms, and its marks are the means around their 10% and 90% points. Its count includes its share of the bonds, so a formally empty shell has one too.", "What a shell has below the lowest energy that is counted, as in the 2s bands of N, O and F, is left out, so its count can be short.", "Energies are from the valence-band top, and states are counted down to −12 eV, or −17 for K 3p and Tl 6s. A shell may have gaps between its marks, so its centre is a mean and needn't be a level. Weight in a distant band can pull a mark far out, and the centre too.", "The U lowers the filled states of the shell that it acts on and raises the empty ones, so these figures depend on its size.", "In reality the 5f states of Pu are much changed by spin–orbit coupling and by correlation, which are left out, so their figures are only a rough guide.", "The shares of the highest filled and the lowest empty state are means over any states that are degenerate with them. Those within 0.3 eV can differ, since a flatter band nearby can outweigh that state.", "The rest of the states lies in shells that aren't named, such as most elements' outer s, or in no orbital, as between the atoms. Most metals' empty p shells aren't projected on, so their neighbours' counts and shares take in part of that weight.", "The d shell of Pu is wide enough to take in part of the neighbours' states, so its weight in the filled states can be too high.", "These states are calculated without spin–orbit coupling, which would split Tl 6p, and could mix or swap the make-up of the band edges.", "The remaining notes are on the crystal's structure and ground state.", "The ground state's two gaps alone don't show whether spin–orbit coupling has inverted the bands.", "With spin–orbit coupling a gap in r²SCAN+U is usually too narrow, unless the bands are inverted, so it needn't be nearer the real one than the gap without.", "r²SCAN+U can choose the wrong magnetic order, or give one to a crystal that really has none."], "caution": "The crystal's structure or ground state is in some doubt; see the notes after the results.", "values": {"filled_shells": {"K 3p": {"electrons_per_atom": 6.0, "centre_eV": -13.44, "lower_mark_eV": -13.5, "upper_mark_eV": -13.4}, "Tl 6s": {"electrons_per_atom": 1.8, "centre_eV": -5.14, "lower_mark_eV": -7.2, "upper_mark_eV": -3.4}, "Tl 6p": {"electrons_per_atom": 0.4, "centre_eV": -5.51, "lower_mark_eV": -6.3, "upper_mark_eV": -4.2}, "Pu 6d": {"electrons_per_atom": 1.0, "centre_eV": -6.11, "lower_mark_eV": -7.2, "upper_mark_eV": -5.3}, "Pu 5f": {"electrons_per_atom": 5.2, "centre_eV": -0.64, "lower_mark_eV": -3.0, "upper_mark_eV": 0.0}, "F 2p": {"electrons_per_atom": 5.6, "centre_eV": -5.31, "lower_mark_eV": -6.3, "upper_mark_eV": -4.4}}, "shares_within_0.3_eV_of_the_valence_band_top_percent": {"Pu 5f": 96, "F 2p": 3, "the rest": 1}, "shares_within_0.3_eV_of_the_conduction_band_bottom_percent": {"Tl 6p": 74, "Pu 6d": 6, "F 2p": 4, "Tl 6s": 1, "the rest": 14}, "shares_of_the_highest_filled_state_percent": {"Pu 5f": 96, "F 2p": 3, "Tl 6s": 1, "the rest": 1}, "shares_of_the_lowest_empty_state_percent": {"Tl 6p": 74, "Pu 6d": 7, "F 2p": 3, "the rest": 16}, "other_spins_edge_below_the_valence_band_top_eV": 3.26, "other_spins_edge_above_the_conduction_band_bottom_eV": 0.07, "top_and_bottom_have_opposite_spins": false}, "structure": {"cell": {"a": 6.452, "b": 6.582, "c": 6.627, "alpha": 61.99, "beta": 61.13, "gamma": 61.38}, "sites": [["K", "1a", 0, 0, 0], ["Tl", "2i", 0.2625, 0.2763, 0.2162], ["Pu", "1h", 0.5, 0.5, 0.5], ["F", "2i", 0.1834, 0.3538, 0.804], ["F", "2i", 0.2921, 0.8317, 0.6284], ["F", "2i", 0.3394, 0.6566, 0.1898]], "relaxed_in": "r²SCAN+U (U = 1 eV on Pu)", "starting_structure": "a calculated one from the Alexandria database"}, "ground_state": {"method": "r²SCAN+U", "program": "dft", "energy_above_hull_meV_per_atom": 75, "magnetic_order": "ferromagnetic", "kind_of_order_is_decided_in_this_method": false}, "notes_on_the_results": {"notes": ["The highest energy at which K 3p holds most of the states is −13.39 eV, and the next band begins 1.35 eV above that.", "The remaining notes are on the crystal's structure and ground state.", "The crystal's relaxation began in space group C2/m with 10 atoms in the primitive cell, and didn't keep that symmetry.", "The ground state's moments on plutonium are the spins alone, without the orbital moments that spin–orbit coupling brings. The real moments on plutonium, and their order, may be quite different, or they may vanish.", "The magnetic order is undecided, since the lowest states are too close to rank with confidence.", "The gap depends on the order: in r²SCAN+U and on the same k-points, another state, with opposed spins and no net moment, has a gap that is 0.05 eV wider.", "The electrons with a U may settle in several states, and this is the lowest that a search found in this cell. An order of f orbitals can distort a crystal far more here than it really does."]}, "run_times": {"this_property": ["r²SCAN+U single point with density of states (10 atoms, 6×6×6 k-mesh, 1,100-point k-mesh for the density of states, spin-polarised): 57 s on 16 vCPUs (AMD EPYC)."]}}